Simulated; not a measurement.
{"formula": "ZrTi3Co2", "space_group": "Cmcm", "property": "magnetic moments under pressure", "method": {"name": "r²SCAN, from cells of slightly less and more volume with the shape and atoms relaxed, at 0 K", "program": "dft", "known_error": "In our tests of r²SCAN on three strongly magnetic metals, the net moment's fall with pressure was within 12% of the measured one in two of them, but three times too small in YFe₂, and in 29 crystals whose d ln m/d ln V was 1 or more, another meta-GGA found no magnetic order in half, and typically differed by a factor of two in the rest."}, "notes": ["The remaining notes are on the crystal's structure and ground state.", "r²SCAN puts the magnetic metals Cr, Fe and Co too low in energy beside many of their compounds, so one that has been made can seem unstable, most of all where that element is among its competing phases."], "caution": "The crystal's structure or ground state is in some doubt; see the notes after the results.", "structure": {"cell": {"a": 8.908, "b": 8.003, "c": 5.264}, "sites": [["Zr", "4c", 0, 0.1094, 0.25], ["Ti", "4c", 0, 0.4618, 0.25], ["Ti", "8g", 0.17, 0.7677, 0.25], ["Co", "8e", 0.2616, 0, 0]], "relaxed_in": "r²SCAN", "starting_structure": "a calculated one from the Alexandria database"}, "values": {"log_moment_slope_with_log_volume": 5.93, "hydrostatic_bulk_modulus_GPa": 140}, "ground_state": {"method": "r²SCAN", "program": "dft", "energy_above_hull_meV_per_atom": 100, "magnetic_order": "ferrimagnetic"}, "notes_on_the_results": {"notes": ["With 2% less and more volume (steps of 0.02 in ln V), and the shape and atoms relaxed, in the same magnetic order, the pressure changes by +2.92 and −2.70 GPa, which is a bulk modulus of 140 GPa. Each 1% of volume changes a by 0.26%, b by 0.40% and c by 0.34%.", "The integral of the spin density's size, which is 0.28 μB per atom, changes by −11.41% when squeezed and by +12.30% when stretched, so d ln m/d ln V is 5.93. The net moment changes by −0.002 and +0.002 μB per formula unit.", "The remaining notes are on the crystal's structure and ground state.", "DFT often gives a metal weak moments that the real one lacks, so this one's may not be real."]}, "run_times": {"this_property": ["r²SCAN relaxation in a fixed cell, 8 runs (12 atoms, 480 k-points, spin-polarised): from 39 s (2 steps) to 2.3 min (4 steps) on 16 vCPUs (Intel Xeon), summing to 12 min."]}}